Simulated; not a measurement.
{"formula": "AgS2", "space_group": "C2/m", "property": "orbital make-up of the electronic states", "method": {"name": "r²SCAN+rVV10, with Löwdin's projections of the states", "program": "our DFT code", "known_error": "In our tests on 61 crystals, our DFT code and VASP agreed within 0.05 eV on a centre and 1 point on a share nine times in ten, but another choice of orbitals often changes a share by 10 to 60% of itself, and typically moves a centre by 0.1 eV, or by 0.3 for an early metal's d and 0.7 for a metal's p."}, "notes": ["Our DFT code projects the states on free atoms' orbitals, made orthogonal by Löwdin's method, and our own script averages over energy, so counts and shares are approximate.", "A shell's centre is the mean energy of the middle 80% of its filled states, over all its element's atoms, and its marks are the means around their 10% and 90% points. Its count includes its share of the bonds, so a formally empty shell has one too.", "Energies are from the valence-band top, and states are counted down to −12 eV, or −17 for S 3p. A shell may have gaps between its marks, so its centre is a mean and needn't be a level. Weight in a distant band can pull a mark far out, and the centre too.", "The shares of the highest filled and the lowest empty state are means over any states that are degenerate with them. Those within 0.3 eV can differ, since a flatter band nearby can outweigh that state.", "The rest of the states lies in shells that aren't named, such as most elements' outer s, or in no orbital, as between the atoms. Most metals' empty p shells aren't projected on, so their neighbours' counts and shares take in part of that weight.", "The remaining notes are on the crystal's structure and ground state.", "r²SCAN+rVV10 puts Cu's and Ag's filled d levels too high, so such a compound's gap is typically 0.6 to 1.1 eV too narrow, and can close."], "caution": "The crystal's structure or ground state is in some doubt; see the notes after the results.", "values": {"filled_shells": {"Ag 4d": {"electrons_per_atom": 9.7, "centre_eV": -4.54, "lower_mark_eV": -5.9, "upper_mark_eV": -2.8}, "S 3p": {"electrons_per_atom": 4.4, "centre_eV": -3.74, "lower_mark_eV": -7.5, "upper_mark_eV": -0.9}}, "shares_within_0.3_eV_of_the_valence_band_top_percent": {"S 3p": 95, "Ag 4d": 2, "the rest": 3}, "shares_within_0.3_eV_of_the_conduction_band_bottom_percent": {"S 3p": 78, "Ag 4d": 17, "the rest": 5}, "shares_of_the_highest_filled_state_percent": {"S 3p": 97, "Ag 4d": 1, "the rest": 3}, "shares_of_the_lowest_empty_state_percent": {"S 3p": 75, "Ag 4d": 19, "the rest": 6}}, "structure": {"cell": {"a": 10.603, "b": 3.672, "c": 7.684, "beta": 123}, "sites": [["Ag", "4i", 0.1318, 0, 0.494], ["S", "4i", 0.2974, 0, 0.2375], ["S", "4i", 0.4849, 0, 0.2282]], "relaxed_in": "r²SCAN+rVV10", "starting_structure": "a calculated one from the Alexandria database"}, "ground_state": {"method": "r²SCAN+rVV10", "program": "our DFT code", "energy_above_hull_meV_per_atom": 91, "magnetic_order": "none"}, "notes_on_the_results": {"notes": ["The remaining notes are on the crystal's structure and ground state.", "The crystal lies 91 meV per atom above another structure of this formula, one built by analogy in space group Pa-3."]}, "run_times": {"this_property": ["Our DFT code, r²SCAN+rVV10 single point with density of states (6 atoms, 9×9×9 k-mesh, 17×17×17 k-mesh for the density of states): 56 s on 16 vCPUs (Intel Xeon)."]}}